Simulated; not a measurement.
{"step": "Cu(hfac)(vtms)* → Cu(hfac)* + vtms*", "abbreviations": {"vtms": "vinyltrimethylsilane, SiC5H12", "hfac": "hexafluoroacetylacetonate, C5HO2F6"}, "face": "Cu(111)", "about": "Part of a network of reactions for the thermal atomic layer deposition of Cu on itself. The slab was cut from the crystal at rev-vdW-DF2's lattice (a = 3.608 Å), and is 6.2 Å thick, with its lowest 50% of atoms held. In rev-vdW-DF2's tests of this slab with Cl, CO and an adatom, a finer k-mesh than the energies' moved an energy of adsorption by up to 0.02 eV (1.4%), a wider cell (where the site was the same) by 0.03 eV (2.2%), and more held layers by 0.04 eV (3.0%), where the percentages are of those energies' mean size.", "method": "Plane-wave PAW DFT in our DFT code. rev-vdW-DF2 made the structures and vibrations, from starts that learned potentials proposed, and r²SCAN+rVV10, optB88-vdW and RPBE are single points on those structures. optB88-vdW is close kin to rev-vdW-DF2, so their agreement shows little, and RPBE has no dispersion, so it binds large fragments too weakly. A star marks what is adsorbed. Each fragment is alone in its cell on a clean face, where a film that grows is crowded and rough. Energies are electronic, with no zero-point energy unless they say so. The slab is Cu100, with its lowest 50 atoms held, in a cell of 1.41 nm² by 25 Å, with a dipole correction. Its k-mesh is 2×2 shifted for structures and 3×3 shifted for energies, which are extrapolated from a Gaussian smearing of 0.2 eV. Each energy had a search for lower electronic states. rev-vdW-DF2's also tested for a magnet, and the other methods have spin only where it found one. Wavenumbers are with the slab held still, so by the reduced mass the stretch of a bond to one of its atoms is too low, by up to about half where that atom is much the lighter. Reactants and products are each at their lowest found, and apart, from runs that aren't among those timed here. For a metal complex that any cycle doses, a whole silane, H2, O2, O3 and N2O, that is only among the forms in which it lands from the gas. Free molecules and solids were relaxed in rev-vdW-DF2 too, in cells and meshes of their own, and each method has one cutoff for them and the slab. Atoms count as bonded within 1.22 times the sum of their covalent radii plus 0.1 Å, and hollows of different stacking aren't told apart.", "search": "The learned potential PET-MAD began 32 scans, and refined the lowest, which it also tried at 24 other places. Another learned potential climbed from 32 copies of the lowest tops. DFT tried 4 of the lowest paths, and a lower one may exist. Moves between sites and conformers are taken to be faster than the step. One calculator jumped between all these structures, which is the likely cause of any warning on its trajectory's energy.", "known_errors": ["Against 15 barriers of small molecules on Ru, Rh, Ir and NiAl, derived from measurements (three are those of functionals that match molecular beams, one of them RPBE), the mean absolute error was 0.41 eV (46% of the mean size) in rev-vdW-DF2, 0.50 (55%) in r²SCAN+rVV10, 0.35 (39%) in optB88-vdW and 0.16 (18%) in RPBE. On average rev-vdW-DF2 put the 7 from the gas 0.56 eV (77%) too low, the 5 splittings on the surface 0.29 eV (31%) too low and the 3 recombinations 0.28 eV (22%) too high. In rev-vdW-DF2, 29 differences between them of over 0.2 eV (0.87 on average) were 58% off, and 86% had the right sign. So rev-vdW-DF2 missed our pass mark (0.2 eV and 25%, with differences under 50% off and 85% right in sign). RPBE met it. Trends between faces are barely tested. No measured case had a halogen, a precursor or a large ligand, or was on Mo or a silicide.", "In all 26 whole reactions that were checked against tabulated enthalpies (of metal halides, carbonyls and RuO₄), all four methods put the way from the gaseous precursor to the film too far uphill, by a mean 1.6 to 1.9 eV a molecule (47% to 57% of the mean size). Their spread doesn't show this error, and how it's shared among the steps is unknown.", "A random 162 steps were searched again on PET-MAD alone, about three times as hard and from another seed. In rev-vdW-DF2 its top was over 0.1 eV lower (about 14% of a typical barrier) in 24, and that much higher in 11. Only 10 of the lower ones were converged saddles that lead to the products, and those were at most 0.5 eV lower.", "As a test of the program alone, VASP made r²SCAN+rVV10 single points on the same structures for 1099 steps of smaller fragments without spin. Its barriers differed from our DFT code's by a mean 0.004 eV (0.6% of their mean size), and by at most 0.03."], "outcome": "On the lowest proposed path DFT couldn't converge this step's saddle, so the barrier is only an estimate, which may be too high or too low. The top is no stationary point: DFT relaxed it with its reacting coordinates held where PET-MAD's path was highest, and with springs on any other bond within the adsorbate that was about to part. Its distances from the slab were held too, as a first relaxation slid away from that point or was otherwise unsound. ", "reaction_energy_eV": {"rev-vdW-DF2": 0.4, "r²SCAN+rVV10": 0.34, "optB88-vdW": 0.56, "RPBE": 0.13, "range": "0.43 eV, 120% of their mean size (0.22 eV without RPBE)", "signs": "agree"}, "in_rev-vdW-DF2": {"apart": {"Cu(hfac)(vtms)*": "Cu to 3 Cu", "Cu(hfac)*": "Cu to 3 Cu", "vtms*": "C to 1 Cu (×2)"}, "at_the_top": {"bonds_to_the_slab_Å": {"Cu1–Cu(s)": [2.37, 2.38, 2.49]}, "own_bonds_Å": {"C2–C5": 1.37, "C5–Si7": 1.9, "Si7–C8": 1.88, "Si7–C12": 1.88, "Si7–C16": 1.87, "Cu1–O20": 2.07, "O20–C21": 1.26, "C21–C22": 1.41, "C22–C24": 1.41, "Cu1–O25": 2.05, "C24–O25": 1.26, "C24–C26": 1.55, "C26–F27": 1.35, "C26–F28": 1.36, "C26–F29": 1.35, "C21–C30": 1.55, "C30–F31": 1.35, "C30–F32": 1.35, "C30–F33": 1.36}, "bader_charge_e": -0.43, "bader_charges_e": {"Cu1": 0.47, "C2": -0.12, "C5": -0.72, "Si7": 2.79, "C8": -0.7, "C12": -0.74, "C16": -0.73, "O20": -1.11, "C21": 0.84, "C22": -0.06, "C24": 0.85, "O25": -1.11, "C26": 1.73, "F27": -0.62, "F28": -0.65, "F29": -0.64, "C30": 1.73, "F31": -0.62, "F32": -0.65, "F33": -0.65}, "work_function_eV": {"clean": 5.04, "with_it": 4.65}, "d_band_centre_of_the_bonded_atoms_when_clean_eV": -2.45, "largest_move_of_a_slab_atom_Å": 0.19, "wavenumbers_cm-1": "10i 13 24 33 36 44 48 51 52 64 66 70 75 94 99 106 127 139 148 151 157 179 190 197 202 208 216 223 245 251 255 292 312 331 337 360 437 456 482 498 531 553 559 568 638 641 651 670 685 686 710 729 733 745 777 779 806 824 834 890 902 919 994 1048 1071 1080 1100 1114 1117 1193 1207 1214 1236 1243 1263 1325 1366 1375 1392 1400 1409 1411 1454 1467 1495 1570 2795 2869 2881 2934 2936 2947 2965 3005 3006 3008 3016 3047 3131"}}, "notes": ["vtms* is taken as it lands from the gas, with no full bond from its Si to the slab. A form with one may be much lower, and may be the one in which it lands on another face.", "Whatever has over nine atoms other than H is in a wider cell than the rest. Each energy is taken against its own cell's clean slab.", "In RPBE the reactant lies above the free molecule at this structure, so that method's rates here mean little."], "run_times": ["a search for a fragment's poses with the learned potential PET-MAD (133 atoms): 3,437 s on 16 vCPUs (AMD EPYC).", "a search for a step's saddles with the learned potential PET-MAD (133 atoms): 7,420 s on 16 vCPUs (Intel Xeon).", "rev-vdW-DF2 search for a saddle and its ends in our DFT code, with the learned potential PET-MAD choosing the steps, 2 runs (133 atoms): 4,296 to 12,058 s each on 16 vCPUs (AMD EPYC, Intel Xeon).", "rev-vdW-DF2 relaxation of a slab in our DFT code (100 atoms): 52 s on 16 vCPUs (AMD EPYC).", "rev-vdW-DF2 single point on a slab in our DFT code, with a search for lower electronic states, 2 runs (100 atoms): 39 to 812 s each on 16 vCPUs (AMD EPYC, Intel Xeon).", "r²SCAN+rVV10 single point on a slab in our DFT code, with a search for lower electronic states, 2 runs (100 to 133 atoms): 264 to 614 s each on 16 vCPUs (AMD EPYC, Intel Xeon).", "optB88-vdW single point on a slab in our DFT code, with a search for lower electronic states, 2 runs (100 to 133 atoms): 127 to 194 s each on 16 vCPUs (AMD EPYC, Intel Xeon).", "RPBE single point on a slab in our DFT code, with a search for lower electronic states, 2 runs (100 to 133 atoms): 109 to 118 s each on 16 vCPUs (AMD EPYC, Intel Xeon).", "searches for saddles and their ends with a learned potential, and not DFT (133 atoms): 22 s on one shared H100.", "rev-vdW-DF2 relaxation of a held top in our DFT code, with the learned potential PET-MAD choosing the steps, 2 runs (133 atoms): 94 to 313 s each on 16 vCPUs (AMD EPYC, Intel Xeon).", "a run of our DFT code that needed more memory (133 atoms): 695 s on 16 vCPUs (AMD EPYC).", "rev-vdW-DF2 single point on a slab in our DFT code, with a search for lower electronic states (133 atoms): 378 s on 32 vCPUs (AMD EPYC).", "rev-vdW-DF2 force constants of an adsorbate by finite differences in our DFT code, 6 runs (133 atoms): 764 to 2,849 s each on 16 vCPUs (AMD EPYC, Intel Xeon)."]}